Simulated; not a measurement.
{"formula": "Ta5Ga3", "space_group": "I4/mcm", "property": "orbital make-up of the electronic states", "method": {"name": "r²SCAN, with Löwdin's projections of the states", "program": "our DFT code", "known_error": "In our tests on 61 crystals, our DFT code and VASP agreed within 0.05 eV on a centre and 1 point on a share nine times in ten, but another choice of orbitals often changes a share by 10 to 60% of itself, and typically moves a centre by 0.1 eV, or by 0.3 for an early metal's d and 0.7 for a metal's p."}, "notes": ["Our DFT code projects the states on free atoms' orbitals, made orthogonal by Löwdin's method, and our own script averages over energy, so counts and shares are approximate.", "A shell's centre is the mean energy of the middle 80% of its filled states, over all its element's atoms, and its marks are the means around their 10% and 90% points. Its count includes its share of the bonds, so a formally empty shell has one too.", "Energies are from the Fermi level, and states are counted down to −17 eV. A shell may have gaps between its marks, so its centre is a mean and needn't be a level. Weight in a distant band can pull a mark far out, and the centre too.", "Densities of states are of both spins, and are converged to about 5%, except beside narrow peaks and in dips. Those at the Fermi level are averaged over about 0.1 eV, so beside a steep edge they take in its tail.", "The rest of the states lies in shells that aren't named, such as most elements' outer s, or in no orbital, as between the atoms. Most metals' empty p shells aren't projected on, so their neighbours' counts and shares take in part of that weight.", "These states are calculated without spin–orbit coupling, which would split Ta 5d."], "values": {"filled_shells": {"Ta 5d": {"electrons_per_atom": 4.0, "centre_eV": -2.14, "lower_mark_eV": -5.5, "upper_mark_eV": -0.5}, "Ga 4s": {"electrons_per_atom": 1.0, "centre_eV": -7.34, "lower_mark_eV": -9.5, "upper_mark_eV": -3.5}, "Ga 4p": {"electrons_per_atom": 2.4, "centre_eV": -3.16, "lower_mark_eV": -6.7, "upper_mark_eV": -1.2}}, "states_at_the_fermi_level_per_eV_per_atom": 0.54, "mean_states_per_eV_per_atom_in_ranges_from_the_fermi_level": {"−1.5 to 0 eV": 0.74, "−0.3 to 0 eV": 0.57, "0 to 0.3 eV": 0.48, "0 to 1.5 eV": 0.47}, "shares_at_the_fermi_level_percent": {"Ta 5d": 85, "Ga 4p": 8, "Ga 4s": 1, "the rest": 5}, "states_at_the_fermi_level_per_eV_per_atom_of_its_element": {"Ta 5d": 0.74, "Ga 4s": 0.016, "Ga 4p": 0.11}}, "structure": {"cell": {"a": 10.207, "c": 5.095}, "sites": [["Ta", "4b", 0, 0.5, 0.25], ["Ta", "16k", 0.0756, 0.2215, 0], ["Ga", "4a", 0, 0, 0.25], ["Ga", "8h", 0.1654, 0.6654, 0]], "relaxed_in": "r²SCAN", "starting_structure": "a calculated one from the Materials Project"}, "ground_state": {"method": "r²SCAN", "program": "our DFT code", "energy_above_hull_meV_per_atom": 14, "magnetic_order": "none"}, "notes_on_the_results": {"notes": ["Within 1.5 eV of the Fermi level the density of states, per eV and atom and averaged over about 0.1 eV, is highest (1.00) at −1.45 eV. Within 1.5 eV of the Fermi level it is lowest (0.26) at +0.80 eV."]}, "run_times": {"this_property": ["Our DFT code, r²SCAN single point with density of states (16 atoms, 8×8×8 k-mesh, 15×15×15 k-mesh for the density of states): 59 s on 16 vCPUs (AMD EPYC)."]}}